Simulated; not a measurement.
{"formula": "VCoRhGe", "space_group": "I-4m2", "property": "magnetic ground state among collinear orders", "method": {"name": "r²SCAN", "program": "dft", "known_error": "On metals of V to Ni other than oxides and halides in our tests, it told rightly whether a magnet has a net moment or is an antiferromagnet in 82 of 96, made strong magnets' net moments 14% too large on average, and gave moments to 13 of 22 that have no magnetic order. Its competing phases and elements may have used any of our builds. Put on one zero, their energies agreed within 0.13 meV per atom in nine of ten, but about one magnetic run in fifty ended in another state."}, "notes": ["The moments are spins alone, and a site's is that within a sphere whose radius is about 0.4 of its atom's shortest bond.", "The polarisation is averaged over about 0.1 eV.", "Moments that are too large can reverse the polarisation's sign, as they do in iron.", "r²SCAN puts the magnetic metals Cr, Fe and Co too low in energy beside many of their compounds, so one that has been made can seem unstable, most of all where that element is among its competing phases.", "In our tests r²SCAN made most magnetic metals' net moments too large, a few by over half. A weak moment can be several times too large, and even a large one may not be real."], "caution": "Some of these results are doubtful; see the notes after them.", "values": {"magnetic_order": "ferromagnetic", "kind_of_order_is_decided_in_this_method": true, "net_moment_μB_per_formula_unit": 1.0, "magnetisation_T": 0.23, "site_moments_μB": {"V": 0.23, "Co": 0.89, "Rh": -0.03}, "spin_polarisation_at_fermi_level_percent": 39, "list_of_orders": [{"order": "parallel spins", "energy_meV_per_magnetic_atom": 0}, {"order": "spins opposed in 1/8 of the Co–V pairs at 2.59 Å, 1/4 of the Co–Co pairs at 3.79 Å and half at 7.04 Å (0.3 μB on V)", "energy_meV_per_magnetic_atom": 28}, {"order": "spins opposed in 1/4 of the Co–V pairs at 2.59 Å, half of the Co–Co pairs at 3.79 Å and all at 7.04 Å (0.5 μB on V)", "energy_meV_per_magnetic_atom": 29}]}, "structure": {"cell": {"a": 3.795, "c": 7.032}, "sites": [["V", "2a", 0, 0, 0], ["Co", "2c", 0, 0.5, 0.25], ["Rh", "2d", 0, 0.5, 0.75], ["Ge", "2b", 0, 0, 0.5]], "relaxed_in": "r²SCAN", "starting_structure": "a calculated one from the Alexandria database"}, "ground_state": {"method": "r²SCAN", "program": "dft", "energy_above_hull_meV_per_atom": 89}, "notes_on_the_results": {"notes": ["By their coarse meshes of k-points, the list's energies can be several meV off.", "This is the lowest state found from eight collinear starts. The list's distances and energies, per Co, are from rougher runs with fewer k-points, on the structure relaxed from parallel spins. With the two compared states relaxed and with the full k-points, the best other state (spins opposed in 1/4 of the Co–V pairs at 2.59 Å, half of Co–Co at 3.79 Å and all at 7.04 Å) lies 25 meV per Co higher. The list leaves out further states, from +68 up."]}}